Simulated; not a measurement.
{"formula": "Ir2MnGa", "space_group": "P4/mmm", "property": "relaxed structure and formation energy", "method": {"name": "r²SCAN", "program": "our DFT code", "known_error": "On magnetic metals in our tests, it missed measured formation enthalpies by 0.08 eV per atom and volumes by 2% on average. Its competing phases and elements may have used any of our builds. Put on one zero, their energies agreed within 0.13 meV per atom in nine of ten, but about one magnetic run in fifty ended in another state."}, "notes": ["A learned potential took the relaxation's first steps, and DFT finished it. No distortion of lower symmetry was looked for, except any that an order of spins or orbitals brings, so the crystal may be unstable against one.", "The values with spin–orbit coupling rest on a further run, with no atom moved and the spins started along c. All the others leave it out. In our tests on six compounds, our DFT code and VASP differed by 0.01 eV per atom on average in the coupling's effect on the formation energy.", "The hull is built from a list of measured and predicted phases of these elements, in the same method. Most of those were relaxed by a learned potential and then loosely by DFT, which in a few left the potential's cell as it was.", "In our tests the cohesive energies of 22 transition metals missed by 0.4 eV per atom on average, and a compound carries its elements' errors in proportion.", "The states at the Fermi level are averaged over about 0.1 eV.", "A non-collinear magnetic order, of which none was calculated, may be lower.", "r²SCAN can give a metal moments that are too large, or that the real one lacks, and can choose the wrong order."], "caution": "Some of these results are doubtful; see the notes after them.", "structure": {"cell": {"a": 4.262, "c": 3.055}, "sites": [["Ir", "2e", 0, 0.5, 0.5], ["Mn", "1a", 0, 0, 0], ["Ga", "1c", 0.5, 0.5, 0]], "relaxed_in": "r²SCAN", "before_relaxation": {"source": "a calculated one from the Open Quantum Materials Database", "space_group": "P4/mmm", "cell": {"a": 4.279, "c": 3.065}, "sites": [["Ir", "2e", 0, 0.5, 0.5], ["Mn", "1a", 0, 0, 0], ["Ga", "1c", 0.5, 0.5, 0]]}}, "values": {"formation_energy_eV_per_atom": -0.481, "energy_above_hull_meV_per_atom": 22, "cohesive_energy_eV_per_atom": 5.56, "band_gap_eV": 0.0, "states_at_fermi_level_per_eV_per_atom": 0.38, "unenhanced_sommerfeld_coefficient_mJ_per_K2_per_mol_of_atoms": 0.9, "density_g_per_cm3": 15.24, "volume_Å3_per_atom": 13.87, "magnetic_order": "antiferromagnetic", "kind_of_order_is_decided_in_this_method": true, "net_moment_μB_per_formula_unit": 0.0, "formation_energy_with_spin_orbit_eV_per_atom": -0.459, "band_gap_with_spin_orbit_eV": 0.0, "states_at_fermi_level_with_spin_orbit_per_eV_per_atom": 0.4, "dimensions_of_bonding": 3, "is_polar": false, "nearest_neighbours_Å": {"Ir–Ga": 2.62, "Ir–Mn": 2.62}, "neighbours": {"Ir": "4 Mn at 2.62 Å, 4 Ga at 2.62 Å and 6 Ir (4 at 3.01 and 2 at 3.05 Å)", "Mn": "8 Ir at 2.62 Å, 4 Ga at 3.01 Å and 2 Mn at 3.05 Å", "Ga": "8 Ir at 2.62 Å, 4 Mn at 3.01 Å and 2 Ga at 3.05 Å"}, "lowest_mixture_of_other_formulas": [{"formula": "MnIr4Ga3", "space_group": "I4/mmm", "share_of_atoms": 0.667, "formation_energy_eV_per_atom": -0.489, "structure_is_by_analogy": true}, {"formula": "MnIr", "space_group": "P4/mmm", "share_of_atoms": 0.333, "formation_energy_eV_per_atom": -0.471, "structure_is_by_analogy": true}], "energy_above_that_mixture_meV_per_atom": 2}, "notes_on_the_results": {"notes": ["The formation energy is relative to fcc Ir, antiferromagnetic δ-Mn (lower in r²SCAN than its usual form) and α-Ga.", "The crystal lies 22 meV per atom above another structure of this formula, one from the Materials Project in space group Fm-3m. That structure has a formation energy of −0.503 eV per atom and 13.9 Å³ per atom, and is listed with 4 atoms in its primitive cell. On its own mesh of k-points, that structure's gap is zero in r²SCAN.", "In its magnetic order, a distortion shifts atoms by up to 0.02 Å, which is averaged out in the structure that is given."]}, "run_times": {"relaxation_and_ground_state": ["The learned potential PET-OMat, first guess at the structure, which DFT may not use (4 atoms): 11 s on 4 vCPUs (Intel Xeon).", "Our DFT code, r²SCAN single point, 12 runs (spin-polarised): from 7 s (4 atoms, 160 k-points) to 33 s (16 atoms, 196 k-points, light settings) on 4 vCPUs (Intel Xeon), summing to 3.6 min.", "Our DFT code, r²SCAN single point, 7 runs (spin-polarised): from 8 s (16 atoms, 256 k-points, light settings) to 86 s (16 atoms, 1,024 k-points) on 16 vCPUs, summing to 3.9 min.", "Our DFT code, r²SCAN relaxation (4 atoms, 648 k-points, spin-polarised, 5 steps): 15 s on 4 vCPUs (Intel Xeon).", "Our DFT code, r²SCAN relaxation, 5 runs (spin-polarised): from 10 s (4 atoms, 3,630 k-points, 5 steps) to 26 s (16 atoms, 243 k-points, 5 steps) on 16 vCPUs, summing to 83 s.", "Our DFT code, r²SCAN single point with band energies (16 atoms, 1,024 k-points, bands at 212 k-points, spin-polarised): 1.9 min on 16 vCPUs (Intel Xeon).", "Our DFT code, r²SCAN single point with density of states (16 atoms, 120 k-points, 960-point k-mesh for the density of states, spin-polarised): 66 s on 16 vCPUs (Intel Xeon).", "Our DFT code, r²SCAN+SOC single point with density of states (16 atoms, 120 k-points, 960-point k-mesh for the density of states): 3.5 min on 16 vCPUs (Intel Xeon).", "Together these used 3.4 vCPU-hours."]}}